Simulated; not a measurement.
{"formula": "Ca2PN3", "space_group": "Cmce", "property": "infrared spectrum", "method": {"name": "r²SCAN, from the harmonic vibrations at Γ and the Born charges", "program": "dft", "known_error": "In our tests of r²SCAN on 200 measured infrared and Raman lines of 41 crystals, half of the frequencies were within 1.6% and nine in ten within 7%, soft ones worst, but no intensity was compared with a measurement."}, "notes": ["By symmetry, the optical modes are 11Ag + 7B1g + 6B2g + 12B3g, seen in Raman spectra alone; 11B1u + 10B2u + 6B3u, seen in infrared spectra alone; and 6Au, seen in neither.", "The lines are at their harmonic, transverse frequencies. Stability away from Γ wasn't calculated. Intensities are areas, averaged over directions and for a mole of the formula as it's written. A relative one has the largest as 100, and is null where symmetry forbids the line. Brackets give the direction of the field that is absorbed. Only the main shares of the kinetic energy are given. A line with no motion named may still stretch bonds.", "The remaining notes are on the crystal's structure and ground state.", "The gap in r²SCAN is typically 20 to 30% too narrow, by our tests."], "caution": "Some of these results are doubtful; see the notes after them.", "values": {"infrared_active_lines": 27, "strongest_line_cm-1": 891, "its_intensity_km_per_mol": 1119, "total_intensity_km_per_mol": 7569, "highest_polar_longitudinal_frequency_cm-1": 1111, "lines": [{"frequency_cm-1": 111, "symmetry": "Au", "relative_intensity": null, "raman_active": false, "kinetic_energy": "Ca 68%, N 27%"}, {"frequency_cm-1": 111, "symmetry": "B1u (∥ c)", "relative_intensity": 0, "raman_active": false, "kinetic_energy": "Ca 80%"}, {"frequency_cm-1": 116, "symmetry": "B1g", "relative_intensity": null, "raman_active": true, "kinetic_energy": "Ca 52%, N 29%, P 18%"}, {"frequency_cm-1": 144, "symmetry": "B2g", "relative_intensity": null, "raman_active": true, "kinetic_energy": "Ca 55%, N 41%"}, {"frequency_cm-1": 145, "symmetry": "Ag", "relative_intensity": null, "raman_active": true, "kinetic_energy": "N 49%, P 32%, Ca 19%"}, {"frequency_cm-1": 154, "symmetry": "Ag", "relative_intensity": null, "raman_active": true, "kinetic_energy": "Ca 93%"}, {"frequency_cm-1": 156, "symmetry": "B1g", "relative_intensity": null, "raman_active": true, "kinetic_energy": "Ca 86%"}, {"frequency_cm-1": 157, "symmetry": "B3g", "relative_intensity": null, "raman_active": true, "kinetic_energy": "Ca 92%"}, {"frequency_cm-1": 173, "symmetry": "B3u (∥ a)", "relative_intensity": 8, "raman_active": false, "kinetic_energy": "Ca 61%, N 32%"}, {"frequency_cm-1": 189, "symmetry": "B2u (∥ b)", "relative_intensity": 31, "raman_active": false, "kinetic_energy": "Ca 50%, N 39%"}, {"frequency_cm-1": 195, "symmetry": "B3u (∥ a)", "relative_intensity": 36, "raman_active": false, "kinetic_energy": "N 64%, Ca 27%"}, {"frequency_cm-1": 211, "symmetry": "B2g", "relative_intensity": null, "raman_active": true, "kinetic_energy": "Ca 57%, N 41%"}, {"frequency_cm-1": 213, "symmetry": "B1u (∥ c)", "relative_intensity": 7, "raman_active": false, "kinetic_energy": "Ca 92%"}, {"frequency_cm-1": 215, "symmetry": "B2u (∥ b)", "relative_intensity": 0, "raman_active": false, "kinetic_energy": "Ca 91%"}, {"frequency_cm-1": 215, "symmetry": "Au", "relative_intensity": null, "raman_active": false, "kinetic_energy": "Ca 54%, N 43%"}, {"frequency_cm-1": 218, "symmetry": "B3g", "relative_intensity": null, "raman_active": true, "kinetic_energy": "Ca 51%, P 25%, N 24%"}, {"frequency_cm-1": 224, "symmetry": "B2g", "relative_intensity": null, "raman_active": true, "kinetic_energy": "Ca 86%"}, {"frequency_cm-1": 233, "symmetry": "B1g", "relative_intensity": null, "raman_active": true, "kinetic_energy": "N 54%, P 27%, Ca 20%"}, {"frequency_cm-1": 235, "symmetry": "B3g", "relative_intensity": null, "raman_active": true, "kinetic_energy": "Ca 97%"}, {"frequency_cm-1": 249, "symmetry": "B3g", "relative_intensity": null, "raman_active": true, "kinetic_energy": "Ca 79%"}, {"frequency_cm-1": 250, "symmetry": "Ag", "relative_intensity": null, "raman_active": true, "kinetic_energy": "Ca 95%"}, {"frequency_cm-1": 254, "symmetry": "B1u (∥ c)", "relative_intensity": 0, "raman_active": false, "kinetic_energy": "Ca 100%"}, {"frequency_cm-1": 255, "symmetry": "Au", "relative_intensity": null, "raman_active": false, "kinetic_energy": "Ca 75%, N 24%"}, {"frequency_cm-1": 257, "symmetry": "B2u (∥ b)", "relative_intensity": 8, "raman_active": false, "kinetic_energy": "Ca 87%"}, {"frequency_cm-1": 264, "symmetry": "Ag", "relative_intensity": null, "raman_active": true, "kinetic_energy": "Ca 84%"}, {"frequency_cm-1": 269, "symmetry": "B1g", "relative_intensity": null, "raman_active": true, "kinetic_energy": "N 58%, Ca 42%"}, {"frequency_cm-1": 269, "symmetry": "B3u (∥ a)", "relative_intensity": 6, "raman_active": false, "kinetic_energy": "Ca 58%, N 36%"}, {"frequency_cm-1": 270, "symmetry": "B2u (∥ b)", "relative_intensity": 3, "raman_active": false, "kinetic_energy": "Ca 87%"}, {"frequency_cm-1": 297, "symmetry": "Ag", "relative_intensity": null, "raman_active": true, "kinetic_energy": "Ca 87%"}, {"frequency_cm-1": 314, "symmetry": "B1u (∥ c)", "relative_intensity": 50, "raman_active": false, "kinetic_energy": "Ca 52%, N 29%, P 19%"}, {"frequency_cm-1": 319, "symmetry": "B3g", "relative_intensity": null, "raman_active": true, "kinetic_energy": "Ca 55%, P 23%, N 22%"}, {"frequency_cm-1": 328, "symmetry": "B1u (∥ c)", "relative_intensity": 1, "raman_active": false, "kinetic_energy": "N 60%, Ca 22%, P 18%"}, {"frequency_cm-1": 340, "symmetry": "Au", "relative_intensity": null, "raman_active": false, "kinetic_energy": "N 90%"}, {"frequency_cm-1": 354, "symmetry": "B1g", "relative_intensity": null, "raman_active": true, "kinetic_energy": "N 99%"}, {"frequency_cm-1": 360, "symmetry": "B3g", "relative_intensity": null, "raman_active": true, "kinetic_energy": "N 53%, P 29%, Ca 18%"}, {"frequency_cm-1": 364, "symmetry": "B2u (∥ b)", "relative_intensity": 19, "raman_active": false, "kinetic_energy": "N 76%, Ca 19%"}, {"frequency_cm-1": 371, "symmetry": "B3u (∥ a)", "relative_intensity": 0, "raman_active": false, "kinetic_energy": "N 99%"}, {"frequency_cm-1": 377, "symmetry": "Ag", "relative_intensity": null, "raman_active": true, "kinetic_energy": "N 78%, Ca 16%"}, {"frequency_cm-1": 382, "symmetry": "B2g", "relative_intensity": null, "raman_active": true, "kinetic_energy": "N 87%"}, {"frequency_cm-1": 449, "symmetry": "Ag", "relative_intensity": null, "raman_active": true, "kinetic_energy": "N 73%, P 25%"}, {"frequency_cm-1": 449, "symmetry": "B3g", "relative_intensity": null, "raman_active": true, "kinetic_energy": "N 85%"}, {"frequency_cm-1": 465, "symmetry": "B1u (∥ c)", "relative_intensity": 2, "raman_active": false, "kinetic_energy": "N 83%, P 15%"}, {"frequency_cm-1": 470, "symmetry": "B2u (∥ b)", "relative_intensity": 4, "raman_active": false, "kinetic_energy": "N 53%, P 38%"}, {"frequency_cm-1": 491, "symmetry": "B3u (∥ a)", "relative_intensity": 85, "raman_active": false, "kinetic_energy": "N 54%, P 46%"}, {"frequency_cm-1": 496, "symmetry": "B2g", "relative_intensity": null, "raman_active": true, "kinetic_energy": "N 99%"}, {"frequency_cm-1": 497, "symmetry": "Au", "relative_intensity": null, "raman_active": false, "kinetic_energy": "N 99%"}, {"frequency_cm-1": 509, "symmetry": "B1g", "relative_intensity": null, "raman_active": true, "kinetic_energy": "N 61%, P 39%"}, {"frequency_cm-1": 529, "symmetry": "B3g", "relative_intensity": null, "raman_active": true, "kinetic_energy": "N 77%, P 23%"}, {"frequency_cm-1": 547, "symmetry": "B1u (∥ c)", "relative_intensity": 3, "raman_active": false, "kinetic_energy": "N 78%, P 21%"}, {"frequency_cm-1": 555, "symmetry": "B1u (∥ c)", "relative_intensity": 56, "raman_active": false, "kinetic_energy": "N 66%, P 34%"}, {"frequency_cm-1": 597, "symmetry": "B2u (∥ b)", "relative_intensity": 2, "raman_active": false, "kinetic_energy": "N 79%, P 19%"}, {"frequency_cm-1": 606, "symmetry": "Ag", "relative_intensity": null, "raman_active": true, "kinetic_energy": "N 75%, P 23%"}, {"frequency_cm-1": 629, "symmetry": "B3g", "relative_intensity": null, "raman_active": true, "kinetic_energy": "N 86%"}, {"frequency_cm-1": 632, "symmetry": "Ag", "relative_intensity": null, "raman_active": true, "kinetic_energy": "N 57%, P 41%"}, {"frequency_cm-1": 642, "symmetry": "B2u (∥ b)", "relative_intensity": 16, "raman_active": false, "kinetic_energy": "N 63%, P 37%"}, {"frequency_cm-1": 678, "symmetry": "Au", "relative_intensity": null, "raman_active": false, "kinetic_energy": "P 83%, N 16%"}, {"frequency_cm-1": 681, "symmetry": "B2g", "relative_intensity": null, "raman_active": true, "kinetic_energy": "P 80%, N 19%"}, {"frequency_cm-1": 855, "symmetry": "B1u (∥ c)", "relative_intensity": 62, "raman_active": false, "kinetic_energy": "N 83%, P 17%", "motion": "stretches P–N"}, {"frequency_cm-1": 890, "symmetry": "B1g", "relative_intensity": null, "raman_active": true, "kinetic_energy": "N 87%", "motion": "stretches P–N"}, {"frequency_cm-1": 891, "symmetry": "B3u (∥ a)", "relative_intensity": 100, "raman_active": false, "kinetic_energy": "N 88%", "motion": "stretches P–N"}, {"frequency_cm-1": 899, "symmetry": "B3g", "relative_intensity": null, "raman_active": true, "kinetic_energy": "N 79%, P 21%", "motion": "stretches P–N"}, {"frequency_cm-1": 920, "symmetry": "B2u (∥ b)", "relative_intensity": 89, "raman_active": false, "kinetic_energy": "N 70%, P 30%", "motion": "stretches P–N"}, {"frequency_cm-1": 923, "symmetry": "Ag", "relative_intensity": null, "raman_active": true, "kinetic_energy": "N 67%, P 33%", "motion": "stretches P–N"}, {"frequency_cm-1": 932, "symmetry": "B1u (∥ c)", "relative_intensity": 29, "raman_active": false, "kinetic_energy": "N 61%, P 39%", "motion": "stretches P–N"}, {"frequency_cm-1": 943, "symmetry": "B3g", "relative_intensity": null, "raman_active": true, "kinetic_energy": "N 66%, P 34%", "motion": "stretches P–N"}, {"frequency_cm-1": 945, "symmetry": "Ag", "relative_intensity": null, "raman_active": true, "kinetic_energy": "N 71%, P 29%", "motion": "stretches P–N"}, {"frequency_cm-1": 983, "symmetry": "B2u (∥ b)", "relative_intensity": 34, "raman_active": false, "kinetic_energy": "N 68%, P 31%", "motion": "stretches P–N"}, {"frequency_cm-1": 1077, "symmetry": "B1u (∥ c)", "relative_intensity": 25, "raman_active": false, "kinetic_energy": "N 95%", "motion": "stretches P–N"}, {"frequency_cm-1": 1106, "symmetry": "B3g", "relative_intensity": null, "raman_active": true, "kinetic_energy": "N 89%", "motion": "stretches P–N"}]}, "structure": {"cell": {"a": 5.188, "b": 10.301, "c": 11.251}, "sites": [["Ca", "8f", 0, 0.0524, 0.1424], ["Ca", "8f", 0, 0.1377, 0.5741], ["P", "8f", 0, 0.2445, 0.3349], ["N", "8e", 0.25, 0.2887, 0.25], ["N", "8f", 0, 0.0888, 0.3597], ["N", "8f", 0, 0.1603, 0.9496]], "relaxed_in": "r²SCAN", "starting_structure": "a calculated one from the Materials Project"}, "ground_state": {"method": "r²SCAN", "program": "dft", "energy_above_hull_meV_per_atom": 0, "magnetic_order": "none"}, "notes_on_the_results": {"notes": ["The second strongest line, at 920 cm⁻¹, is 89% as strong as the strongest, so a small error could make them change places.", "The Born charges, as means over directions and each element's atoms, are 2.40 for Ca, 3.67 for P and −2.82 for N."]}, "run_times": {"this_property": ["r²SCAN DFPT Γ-point phonons, permittivity and Born charges with their ground state (24 atoms, 30 k-points, 30-point k-mesh for the density and further k-points of its own for the field's response): 39 s on 16 vCPUs (AMD EPYC)."]}}